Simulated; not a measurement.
{"stack": "Al₂SiO₅ on GaN(0001)", "model": "The clean cell has 275 atoms and is 11.5 × 11.5 Å in the plane. It repeats 13 Å of GaN and 11 Å of amorphous Al₂SiO₅, with no vacuum. The cell is a periodic stack of 13 Å of GaN(0001), at its own r²SCAN lattice in the plane, and 11 Å of amorphous Al₂SiO₅, of about 2.8 g/cm³. The channel's two faces have 14 Ga–O, 7 N–Al, 5 N–Si, 3 N–H and 1 Ga–H bonds. The film has just enough oxygen to close every shell. The learned potentials NEP89 and PET-MAD melted the film and cooled it over about 110 ps, with restraints that kept the faces' chosen bonds, the layers and a small dipole, and kept it from crystallising. It was chosen from several such quenches for a clean gap and a weak field in the channel, in r²SCAN. r²SCAN made and undid 12 defects in it, to let it settle, and relaxed its atoms and its period. A real interface has many local structures, and this is only one model.", "method": "Plane-wave PAW DFT, with waves that fade out about a cutoff of 510 eV and end at 561, the one k-point (¼, ¼, ¼) and 0.01 eV of Gaussian smearing. The meta-GGA r²SCAN and the screened hybrid HSE06 each relaxed all the atoms, at a fixed lattice. A layer's band edges are calculated apart, in the same functional on a k-mesh, and lined up by the potential at its inner atoms. They are the bulk material's, and lack a thin layer's confinement, though a monolayer's are those of the lone sheet. A crystal's have r²SCAN's shift from spin–orbit coupling, which nothing else has, and a glass's lie in the tails of its bands. The edges of GaN are its own crystal's, unstrained, over the whole zone and with r²SCAN's shift from spin–orbit coupling. The edges of amorphous Al₂SiO₅ are the mean highest filled and lowest empty levels of 6 bulk cells of about 110 atoms. They lie in its bands' tails, lack spin–orbit coupling, and in HSE06 scatter by 0.09 and 0.11 eV. Learned potentials quenched those cells, which were picked from more for a low energy and a wide gap, and DFT relaxed them.", "known_errors": "Against 36 measured valence offsets at insulators, HSE06 was 0.73 eV off on average (36% of their size), mostly too low. That missed our marks, but beat predicting no change between like cases. Against 21 measured barriers for electrons, counted from either edge of the channel, HSE06 was 0.62 eV off on average (19% of their size). That missed our marks, but beat predicting no change between like cases. Laboratories differ by over 1 eV on several of these pairs, and many samples have an interlayer that these stacks lack. So small an interface with a glass has a dipole of its own: over the unstrained models of SiO₂ on Si(001), HSE06's barrier for holes runs from 3.4 to 4.1 eV, a range of 18%. G₀W₀'s edges aren't shown to be better than the hybrids'. It has no vertex terms or vibrations, its gap of Si is 1.41 eV, or 26% over the 1.12 measured at room temperature, and a start from r²SCAN made seven crystals' gaps 6 to 15% narrower.", "band_offsets": [{"at": "interface 1, the Ga face, (0001), of GaN under Al₂SiO₅", "from": "GaN", "into": "amorphous Al₂SiO₅", "barrier for holes, eV": {"HSE06": 0.78, "HISS": 1.03, "TASK": 0.62, "r²SCAN": 0.51}, "barrier for electrons, eV": {"HSE06": 1.72, "HISS": 1.68, "TASK": 2.79, "r²SCAN": 1.75}}, {"at": "interface 2, the N face, (000-1), of GaN under Al₂SiO₅", "from": "GaN", "into": "amorphous Al₂SiO₅", "barrier for holes, eV": {"HSE06": 0.95, "HISS": 1.19, "TASK": 0.77, "r²SCAN": 0.71}, "barrier for electrons, eV": {"HSE06": 1.56, "HISS": 1.52, "TASK": 2.64, "r²SCAN": 1.54}}], "layers": [{"material": "GaN", "heights_angstrom": [-1.0, 11.9], "bulk_gap_eV": {"HSE06": 3.21, "HISS": 4.06, "TASK": 3.11, "r²SCAN": 2.36}, "the edges' shifts by G₀W₀ from HSE06, in the bulk crystal, eV": {"valence": -0.8, "conduction": -0.1}, "HSE06's slope of an electron's energy along z, eV/nm, by a fit that is drawn towards zero where the sites scatter": 0.0}, {"material": "amorphous Al₂SiO₅", "heights_angstrom": [11.9, 22.6], "bulk_gap_eV": {"HSE06": 5.72, "HISS": 6.76, "TASK": 6.52, "r²SCAN": 4.62}, "HSE06's slope of an electron's energy along z, eV/nm, by a fit that is drawn towards zero where the sites scatter": -0.15}], "this_cell's_own_gap_at_its_k_point_eV": {"HSE06": 4.22, "HISS": 5.01, "TASK": 4.12, "r²SCAN": 3.34}, "structure_in_HSE06": {"lattice_angstrom": [[11.479, 0.0, 0.0], [-0.441, 11.47, 0.0], [0.505, -0.566, 23.553]], "symbols": ["N", "N", "N", "N", "N", "N", "N", "N", "N", "N", "N", "N", "N", "N", "N", "Ga", "Ga", "Ga", "Ga", "Ga", "Ga", "Ga", "Ga", "Ga", "Ga", "Ga", "Ga", "Ga", "Ga", "Ga", "N", "N", "N", "N", "N", "N", "N", "N", "N", "N", "N", "N", "N", "N", "N", "Ga", "Ga", "Ga", "Ga", "Ga", "Ga", "Ga", "Ga", "Ga", "Ga", "Ga", "Ga", "Ga", "Ga", "Ga", "N", "N", "N", "N", "N", "N", "N", "N", "N", "N", "N", "N", "N", "N", "N", "Ga", "Ga", "Ga", "Ga", "Ga", "Ga", "Ga", "Ga", "Ga", "Ga", "Ga", "Ga", "Ga", "Ga", "Ga", "N", "N", "N", "N", "N", "N", "N", "N", "N", "N", "N", "N", "N", "N", "N", "Ga", "Ga", "Ga", "Ga", "Ga", "Ga", "Ga", "Ga", "Ga", "Ga", "Ga", "Ga", "Ga", "Ga", "Ga", "N", "N", "N", "N", "N", "N", "N", "N", "N", "N", "N", "N", "N", "N", "N", "Ga", "Ga", "Ga", "Ga", "Ga", "Ga", "Ga", "Ga", "Ga", "Ga", "Ga", "Ga", "Ga", "Ga", "Ga", "O", "O", "O", "O", "O", "O", "O", "O", "O", "O", "O", "O", "O", "O", "H", "H", "H", "H", "Si", "Al", "O", "Al", "Si", "Al", "O", "Al", "Al", "Al", "Si", "O", "Al", "O", "O", "Al", "O", "O", "O", "O", "Al", "O", "O", "Al", "O", "Al", "Al", "O", "O", "O", "Si", "O", "O", "O", "O", "O", "Si", "Al", "O", "Al", "Si", "O", "O", "Al", "O", "O", "Si", "O", "O", "O", "O", "Al", "Si", "Al", "Al", "O", "O", "O", "O", "O", "Al", "Al", "Al", "Al", "O", "Al", "Al", "O", "O", "Si", "O", "O", "O", "O", "Al", "O", "O", "Al", "O", "O", "O", "O", "O", "O", "Al", "O", "Si", "O", "O", "Si", "O", "O", "Al", "Si", "O", "O", "Al", "O", "O", "O", "Si", "O", "Al", "Si", "O", "O", "Si"], "positions_angstrom": [[0.47, 1.66, 0.07], [3.58, 0.93, 0.04], [2.69, 3.96, 0.1], [1.81, 7.09, -0.17], [0.99, 10.14, 0.05], [6.67, 0.22, -0.3], [5.81, 3.26, -0.13], [4.97, 6.28, -0.01], [4.12, 9.31, -0.05], [8.96, 2.5, -0.12], [8.07, 5.55, 0.09], [7.23, 8.6, 0.06], [11.18, 4.74, -0.02], [10.28, 7.85, 0.08], [9.38, 10.87, 0.08], [0.11, -0.09, 0.72], [2.24, 2.19, 0.7], [1.42, 5.3, 0.64], [0.58, 8.33, 0.66], [5.38, 1.49, 0.5], [4.51, 4.52, 0.59], [3.63, 7.54, 0.54], [2.82, 10.56, 0.6], [8.46, 0.73, 0.5], [7.57, 3.73, 0.55], [6.69, 6.82, 0.63], [5.85, 9.83, 0.57], [10.68, 3.0, 0.65], [9.87, 6.01, 0.62], [8.93, 9.08, 0.73], [0.09, -0.09, 2.64], [2.29, 2.19, 2.62], [1.43, 5.3, 2.59], [0.56, 8.33, 2.6], [5.4, 1.45, 2.48], [4.51, 4.5, 2.56], [3.62, 7.56, 2.54], [2.76, 10.62, 2.56], [8.47, 0.69, 2.48], [7.6, 3.74, 2.52], [6.72, 6.81, 2.59], [5.85, 9.88, 2.53], [10.69, 2.98, 2.6], [9.82, 6.04, 2.58], [8.95, 9.1, 2.64], [0.53, 1.7, 3.25], [3.64, 0.93, 3.2], [2.75, 4.0, 3.2], [1.88, 7.06, 3.24], [1.0, 10.12, 3.24], [6.71, 0.19, 3.17], [5.83, 3.23, 3.16], [4.94, 6.29, 3.17], [4.08, 9.34, 3.18], [8.91, 2.47, 3.18], [8.04, 5.52, 3.18], [7.15, 8.59, 3.21], [11.14, 4.77, 3.22], [10.27, 7.82, 3.24], [9.35, 10.9, 3.23], [0.54, 1.7, 5.2], [3.63, 0.93, 5.16], [2.74, 3.99, 5.16], [1.87, 7.06, 5.18], [0.99, 10.12, 5.19], [6.72, 0.18, 5.13], [5.83, 3.23, 5.12], [4.95, 6.29, 5.13], [4.07, 9.35, 5.14], [8.92, 2.46, 5.13], [8.05, 5.52, 5.14], [7.16, 8.59, 5.16], [11.14, 4.76, 5.16], [10.27, 7.83, 5.18], [9.36, 10.89, 5.17], [0.09, -0.09, 5.83], [2.31, 2.21, 5.81], [1.43, 5.27, 5.79], [0.56, 8.34, 5.83], [5.39, 1.46, 5.78], [4.51, 4.51, 5.77], [3.64, 7.57, 5.8], [2.76, 10.62, 5.82], [8.48, 0.69, 5.79], [7.6, 3.74, 5.77], [6.71, 6.8, 5.77], [5.83, 9.87, 5.79], [10.69, 2.98, 5.79], [9.82, 6.04, 5.78], [8.92, 9.1, 5.79], [0.09, -0.09, 7.79], [2.3, 2.2, 7.78], [1.43, 5.27, 7.74], [0.57, 8.36, 7.78], [5.38, 1.46, 7.73], [4.5, 4.51, 7.72], [3.64, 7.56, 7.74], [2.75, 10.62, 7.78], [8.49, 0.69, 7.74], [7.6, 3.73, 7.72], [6.7, 6.8, 7.72], [5.82, 9.87, 7.74], [10.69, 2.98, 7.74], [9.83, 6.04, 7.72], [8.93, 9.1, 7.75], [0.52, 1.7, 8.39], [3.64, 0.92, 8.41], [2.75, 4.01, 8.39], [1.89, 7.06, 8.39], [0.99, 10.14, 8.47], [6.71, 0.2, 8.34], [5.82, 3.25, 8.36], [4.94, 6.28, 8.4], [4.07, 9.33, 8.42], [8.93, 2.47, 8.37], [8.05, 5.53, 8.3], [7.15, 8.58, 8.36], [11.15, 4.76, 8.35], [10.27, 7.82, 8.36], [9.35, 10.87, 8.42], [0.5, 1.69, 10.35], [3.64, 0.92, 10.38], [2.74, 4.01, 10.36], [1.89, 7.05, 10.32], [0.98, 10.17, 10.48], [6.71, 0.23, 10.27], [5.81, 3.27, 10.31], [4.94, 6.26, 10.36], [4.07, 9.3, 10.38], [8.95, 2.49, 10.33], [8.07, 5.55, 10.23], [7.14, 8.57, 10.3], [11.17, 4.76, 10.3], [10.31, 7.81, 10.3], [9.31, 10.86, 10.4], [0.01, -0.06, 11.04], [2.29, 2.21, 10.88], [1.43, 5.3, 10.95], [0.58, 8.32, 10.94], [5.4, 1.47, 10.94], [4.5, 4.51, 11.04], [3.63, 7.52, 11.11], [2.81, 10.59, 11.11], [8.44, 0.72, 10.96], [7.6, 3.79, 10.85], [6.72, 6.78, 10.88], [5.84, 9.88, 10.89], [10.7, 3.01, 10.97], [9.83, 6.04, 10.85], [8.91, 9.02, 10.99], [-0.4, 0.38, 12.9], [2.23, 2.09, 12.74], [1.18, 5.46, 12.86], [0.96, 8.19, 12.75], [5.45, 1.82, 12.8], [4.16, 4.16, 12.91], [3.56, 7.07, 12.88], [3.29, 10.46, 12.88], [8.34, 1.09, 12.83], [7.57, 3.83, 12.7], [6.85, 6.41, 12.67], [6.01, 10.34, 12.61], [11.11, 3.16, 12.88], [9.79, 5.67, 12.69], [9.02, 8.66, 12.48], [4.04, 0.36, 22.57], [8.54, 5.0, 22.62], [9.89, 10.23, 22.62], [9.77, 4.09, 19.66], [8.84, 8.64, 14.84], [8.94, 11.19, 18.22], [9.06, 11.66, 13.88], [12.33, -2.04, 17.97], [9.5, 1.35, 17.01], [7.7, 21.57, 14.0], [14.34, -4.15, 18.45], [17.14, 5.87, 21.52], [14.26, 5.04, 16.96], [8.15, 9.7, 17.82], [13.55, 6.96, 20.05], [7.93, 8.13, 21.71], [12.26, 1.72, 15.18], [12.26, 10.6, 16.88], [9.44, 2.15, 21.53], [2.95, 5.51, 15.1], [5.35, 10.02, 21.08], [2.48, -2.41, 18.19], [10.25, 12.37, 20.9], [15.34, 2.24, 13.6], [5.81, -5.89, 19.56], [7.66, 1.98, 21.35], [-3.93, -9.2, 13.41], [11.2, 5.25, 15.26], [0.83, 0.99, 21.77], [12.09, 1.78, 13.51], [-2.42, -2.23, 16.41], [7.12, 2.4, 15.09], [10.5, 8.88, 14.47], [6.68, 2.44, 16.58], [19.94, 8.44, 18.81], [17.04, 5.6, 14.83], [-6.82, -0.67, 18.2], [1.16, 7.53, 15.07], [2.92, 9.04, 21.38], [6.75, 10.79, 21.48], [11.14, 4.83, 13.48], [10.14, 3.82, 21.29], [5.55, 4.08, 18.6], [5.32, 6.89, 18.53], [2.32, 4.73, 21.33], [10.11, 3.38, 16.85], [7.75, 16.9, 13.5], [8.47, -1.63, 21.35], [6.04, 11.18, 15.16], [9.77, 4.76, 16.02], [15.48, 3.88, 17.74], [14.93, 0.9, 14.65], [12.95, 6.19, 17.42], [1.33, 14.99, 16.96], [4.6, 8.44, 21.54], [1.52, 9.59, 21.83], [3.65, 2.4, 16.74], [5.89, -1.42, 19.21], [9.39, 7.3, 21.32], [-4.88, 3.89, 17.23], [23.09, -3.31, 17.38], [8.84, 5.31, 19.27], [12.82, 10.2, 14.45], [3.05, 3.21, 21.81], [7.54, 1.73, 19.4], [11.95, 4.23, 21.6], [1.08, 0.84, 16.57], [7.1, 0.08, 19.98], [14.15, 10.64, 17.38], [14.07, -4.82, 13.78], [5.41, -3.17, 19.28], [12.9, 2.57, 21.33], [0.55, 8.82, 14.18], [0.3, 6.03, 21.49], [4.0, -1.18, 15.83], [4.34, -4.86, 17.7], [6.35, 7.49, 21.36], [8.44, 6.73, 18.23], [5.95, 8.65, 14.61], [7.16, -4.7, 17.75], [0.11, 6.76, 16.43], [8.13, 7.04, 14.61], [5.32, 1.52, 16.84], [8.77, 4.49, 14.87], [10.87, 12.86, 17.87], [9.17, 2.55, 19.46], [-0.22, 10.2, 19.2], [10.32, 11.62, 19.25], [6.98, -1.34, 17.77], [15.76, 4.77, 14.44], [10.88, 15.57, 19.15], [4.61, 2.62, 21.42], [14.35, 10.8, 14.38], [1.3, 11.1, 21.32], [21.18, 6.12, 16.95], [11.27, 14.72, 17.69], [10.88, 7.32, 21.87], [13.74, 12.46, 17.3], [6.25, 15.95, 21.51], [6.36, 7.04, 14.27], [7.35, 13.09, 17.54], [4.1, 3.25, 15.13], [11.71, 8.65, 21.47], [2.41, 6.36, 21.5], [9.72, 0.76, 15.46], [5.18, 11.09, 16.64], [6.46, 10.08, 14.09], [4.04, 6.68, 21.51], [6.19, 2.81, 19.65], [6.24, 2.94, 21.52]]}, "run_times": ["r²SCAN relaxation (275 atoms): 123 s on 16 vCPUs (AMD EPYC).", "r²SCAN single point with a search for lower states in the DFT code (275 atoms): 134 s on 16 vCPUs (AMD EPYC).", "HSE06 relaxation (275 atoms): 426 s on 16 vCPUs (AMD EPYC).", "HSE06 single point with a search for lower states in the DFT code (275 atoms): 43 s on one H200.", "HISS single point with a search for lower states in the DFT code (275 atoms): 75 s on one H100.", "TASK single point with a search for lower states in the DFT code (275 atoms): 131 s on 16 vCPUs (AMD EPYC)."]}